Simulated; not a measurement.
{"formula": "Rb2MgCdAs2", "space_group": "P-4m2", "property": "band gap", "method": {"name": "HSE06, without phonons or spin–orbit coupling, but for the values that name the coupling", "program": "dft", "known_error": "In our tests on 150 semiconductors to which it gave 1 to 4 eV, HSE06 missed the measured gap by 0.3 eV on average, and was up to about 1 eV too narrow in ionic ones."}, "notes": ["In our tests on 16 gaps under 4 eV, HSE06 with the coupling was 0.2 eV narrower than measured on average, and it can be 1 eV narrower in an ionic crystal."], "values": {"band_gap_eV": 1.19, "gap_type": "indirect", "valence_top_at": "Z", "conduction_bottom_at": "Γ", "least_direct_gap_eV": 1.27, "least_direct_gap_at": "Γ", "band_gap_with_spin_orbit_eV": 1.1}, "structure": {"cell": {"a": 4.579, "c": 8.134}, "sites": [["Rb", "2g", 0, 0.5, 0.3562], ["Mg", "1a", 0, 0, 0], ["Cd", "1b", 0.5, 0.5, 0], ["As", "2g", 0, 0.5, 0.8105]], "relaxed_in": "r²SCAN+rVV10", "starting_structure": "a calculated one from the Open Quantum Materials Database"}, "ground_state": {"method": "r²SCAN+rVV10", "program": "dft", "energy_above_hull_meV_per_atom": 0, "band_gap_eV": 0.92, "magnetic_order": "none"}, "notes_on_the_results": {"notes": ["The gap with spin–orbit coupling is HSE06's, less the 0.09 eV that the coupling takes from the gap in r²SCAN on this structure."]}, "run_times": {"this_property": ["HSE06 single point with band energies (6 atoms, 108 k-points, bands at 1 k-point): 17 s on 16 vCPUs (Intel Xeon).", "r²SCAN single point, 2 runs (6 atoms): 9 s (75 k-points) and 22 s (216 k-points) on 4 vCPUs (Intel Xeon).", "r²SCAN single point with band energies, 2 runs (6 atoms, 128 k-points): 9 s (bands at 6 k-points) and 29 s (bands at 92 k-points) on 4 vCPUs (Intel Xeon).", "r²SCAN+SOC single point with band energies (6 atoms, 100 k-points, with a search for the band edges over many further k-points): 19 s on 16 vCPUs (Intel Xeon).", "Together these used 14 vCPU-minutes.", "Of these, the runs added for a study of the band edges with spin–orbit coupling (methods run: r²SCAN, r²SCAN+SOC) used 9.7 vCPU-minutes.", "A calculation may also rest on runs that weren't added for it."]}}